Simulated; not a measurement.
{"formula": "CaPt4Zn8", "space_group": "I4/mmm", "property": "optical response and colour of a metal", "method": {"name": "r²SCAN", "program": "dft", "known_error": "In our tests on 21 metals, its reflectance near 633 nm missed the measured one by 4 percentage points in the median, but by 19 to 28 in copper, TiN and AuAl₂, and in an earlier test by 38 in VN."}, "notes": ["The spectrum is that of independent particles, without local fields or spin–orbit coupling. The free electrons' damping isn't calculated, but taken as 0.1 eV. The transitions between bands are smeared by 0.1 eV, and their lifetimes, which would smooth peaks and dips, are left out.", "A reflectance is a flat surface's at normal incidence, and the colour is that of its mirror reflection in daylight. They and ε are means over polarisations. The film is free-standing and has that mean ε, and the sunlight is AM1.5G. The sphere is far smaller than the wavelength, and a value for a range is a mean over photon energy.", "The lowest plasmon is taken as the first energy at which ε₁ rises through zero with an ε₂ under 2, or under 5 if that zero is sharp. The strongest peak of energy loss can lie far higher. Over 8 eV ε₁ often grazes zero, so the plasmon can be many eV wide, and another zero could have counted. Its energy hasn't been tested against measurement."], "values": {"unscreened_plasma_energy_of_free_electrons_eV": 5.88, "least_unscreened_plasma_energy_over_polarisations_eV": 4.58, "polarisation_of_plasmon_and_onset": "across c", "lowest_plasmon_eV": 13.47, "interband_onset_eV": null, "reflectance_percent": {"450 nm": 50, "550 nm": 66, "633 nm": 73, "650 nm": 74}, "permittivity_at_633_nm": {"ε1": -12, "ε2": 7.9}, "interband_ε2": {"0.5 eV": 106, "0.75 eV": 49, "1 eV": 26, "1.25 eV": 17, "1.5 eV": 13, "2 eV": 7.0, "3 eV": 6.9, "5 eV": 6.4}, "plasmonic_quality_−ε1/ε2_at_633_nm": 1.6, "colour_CIELAB": {"L*": 85, "a*": 0, "b*": 15, "C*": 15}, "sunlight_absorbed_by_an_opaque_piece_percent": 29, "daylight_through_a_10_nm_film_percent": 47, "width_of_hyperbolic_range_eV": 0.0, "absorption_of_a_small_sphere_in_water_um2_per_um3": {"400 to 700 nm": 28, "700 to 1350 nm": 4.0}, "mean_interband_ε2_from_800_to_2500_nm": 37}, "structure": {"cell": {"a": 8.692, "c": 5.477}, "sites": [["Ca", "2a", 0, 0, 0], ["Pt", "8f", 0.25, 0.25, 0.25], ["Zn", "8i", 0.3436, 0, 0], ["Zn", "8j", 0.2769, 0.5, 0]], "relaxed_in": "r²SCAN", "starting_structure": "a calculated one from the Alexandria database"}, "ground_state": {"method": "r²SCAN", "program": "dft", "energy_above_hull_meV_per_atom": 37, "magnetic_order": "none"}, "notes_on_the_results": {"notes": ["The free electrons' plasma energy is 5.88 eV (6.4 across c and 4.6 along c). The plasmon is given for light polarised across c, where the crystal conducts best. That polarisation's ε₁ first rises through zero at 7.22 eV, but with an ε₂ of 3.6 that is too damped to count as a plasmon. With such a loss a zero counts only if its width is under a fifth of its energy, and this one's width is 4.16 eV. The lowest zero that is sharp, or has little loss, is the plasmon at 13.47 eV.", "Up to 8 eV, the mean ε₂ of the transitions between bands has a local peak of 9.4 at 4.1 eV. For light polarised across c, the ε₂ of the transitions between bands is already over 1 at 0.3 eV, the lowest energy that is looked at, so no onset is given. A clear window, in which it stays under 1 just above the plasmon, is looked for only where the plasmon lies under 5 eV.", "At 633 nm, by axis, ε is −18 + 6.2i across c and −1.4 + 11i along c. Depending on the polarisation, it reflects 86% across c and 47% along c, a contrast of 39 points.", "The absorption of a small sphere of it in water has no strong, clear peak between 0.5 and 5 eV, but rises to 69 μm² per μm³ by 5 eV. The sphere's plasmon needs ε₁ near −3.5 and a small ε₂.", "From 2.10 eV to 4.22 eV, ε₁ is negative for one polarisation and positive for another, and that is the widest of several such stretches. But to count as hyperbolic it has to be larger in size than ε₂ in both, and no such range is 0.05 eV wide. Within that stretch it comes nearest at 2.92 eV, where ε is −3.4 + 5.2i across c and 4.7 + 9.8i along c."]}, "run_times": {"this_property": ["r²SCAN single point with independent-particle optics (13 atoms, 320 k-points, 80-point k-mesh for the optics, 179 bands, k·p interpolation between the k-points): 1.8 min on 4 vCPUs (AMD EPYC)."]}}